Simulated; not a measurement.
{"formula": "Ga2TeS4", "space_group": "I4/m", "property": "point defect", "of": {"defect": "Cl on S's site"}, "method": {"name": "HSE06 supercell at one k-point, with the atoms held where r²SCAN+rVV10 left them after a search in PBEsol, and corrected for its size", "program": "VASP 6.6.1, with our DFT code for the band gap and the permittivities, and pydefect 0.10.1 for the correction"}, "notes": ["Charges from +1 to −3 were calculated, in a supercell of 56 atoms whose images lie 11.9 Å apart. There, at one mean-value k-point, away from Γ, VASP relaxed 20 defect structures with PBEsol, and then, with r²SCAN+rVV10, the best at each charge that the defect held. A relaxation stops, often at its first step in the second functional, once it is predicted to gain under 4 meV more in the first or 8 meV in the second, and that gain is counted. One that runs out of steps may have up to 50 meV left. The size correction (after Kumagai and Oba) uses a static permittivity of 8 to 21 by axis.", "Only the nearest neighbours are listed, so longer bonds may be left out.", "The remaining notes are on the crystal's structure and ground state.", "The gap in r²SCAN+rVV10 is typically 20 to 30% too narrow, by our tests."], "caution": "Some of these results are doubtful; see the notes after them.", "values": {"host_band_gap_eV": 2.59, "stable_charges": null, "transition_levels": [{"charges": "+1/-1", "above_valence_band_eV": 1.56, "below_conduction_band_eV": 1.02}, {"charges": "-1/-3", "above_valence_band_eV": null, "below_conduction_band_eV": null}]}, "structure": {"cell": {"a": 7.246, "c": 6.138}, "sites": [["Ga", "4d", 0, 0.5, 0.25], ["Te", "2a", 0, 0, 0], ["S", "8h", 0.1662, 0.333, 0]], "relaxed_in": "r²SCAN+rVV10", "starting_structure": "a calculated one from the Alexandria database"}, "ground_state": {"method": "r²SCAN+rVV10", "program": "our DFT code", "energy_above_hull_meV_per_atom": 8, "magnetic_order": "none"}, "notes_on_the_results": {"notes": ["VASP then ran HSE06 on five of the defect's structures and on the perfect cell, with the atoms held. Those are the states that were stable in r²SCAN or might become so, and the hybrid hasn't tested any other charge. The valence-band top is the perfect cell's highest level, moved by r²SCAN's step from its k-point to the true top, and the gap of 2.6 eV is HSE06's by our DFT code. These values leave out spin–orbit coupling, which hardly changes the ground state's gap.", "The study in r²SCAN has these doubts. At a charge of −3, but for the move of the conduction-band bottom to HSE06's, electrons are bound hardly more deeply than in the perfect crystal, if at all, and may lie on the host. So that charge isn't counted. Whether a charge more negative than −1 is stable isn't known, since that turns on an energy that this method can't give. The hybrid ran only on its structures, so a level beside a charge of −3 isn't settled here either.", "As the Fermi level rises through the gap, the defect's charge seems to go from +1 to −1, then −3. (+1/−1) lies 1.56 eV above the valence-band top and 1.02 eV below the conduction-band bottom. It takes more than one electron at once (negative U), and there the charge 0 lies 0.33 eV higher. (−1/−3) isn't settled, and came out 2.58 eV above the valence-band top and 0.00 eV below the conduction-band bottom. It takes more than one electron at once (negative U), and there the charge −2 lies 0.17 eV higher.", "Counting from the valence-band top, the study from r²SCAN+rVV10's energies, in the same gap, has (+1/−1) at 1.49 eV; (−1/−3) at 2.49 eV. Not all of that study's levels are settled.", "At a charge of +1, it has 2 Ga at 2.39 Å, where S had 2 Ga at 2.30 Å and 1 Te at 2.70 Å (of which 1 Te is now 3.13 Å away). At a charge of −1, it has 2 Ga at 2.42 to 2.84 Å, where S had 2 Ga at 2.30 Å and 1 Te at 2.70 Å (of which 1 Te is now 3.04 Å away), and lies 1.0 Å off the site, and one Te atom has moved 1.0 Å towards the defect's site. At a charge of −3, it has 2 Ga at 2.41 to 2.73 Å, where S had 2 Ga at 2.30 Å and 1 Te at 2.70 Å (of which 1 Te is now 3.40 Å away), and lies 1.3 Å off the site, and one Ga atom has moved 0.9 Å off its site.", "That near the conduction-band bottom, and at so high a charge, (−1/−3) may not lie in the gap at all, given the error of the correction for the cell's size.", "HSE06 often makes so wide a gap too narrow, by a few tenths of an eV or, in the widest, by over 2 eV, so levels may lie further from one edge or both than is given, and one just inside the true gap may be missed."], "on_the_method": {"known_error": "Twenty donors' levels were 0.13 eV from measured ones on average, but the eight deeper than 0.1 eV were 0.3 off and the worst 1.2."}}, "run_times": {"this_property": ["Our DFT code, r²SCAN single point, 2 runs (7 atoms): 8 s (4×4×4 k-mesh) and 10 s (256 k-points) on 4 vCPUs (AMD EPYC).", "Our DFT code, r²SCAN single point with band energies, 4 runs (7 atoms, 4×4×4 k-mesh): from 7 s (bands at 36 k-points) to 12 s (bands at 79 k-points) on 4 vCPUs (AMD EPYC), summing to 35 s.", "Our DFT code, HSE06 single point with band energies (7 atoms, 4×4×4 k-mesh, bands at 4 k-points): 46 s on 16 vCPUs (AMD EPYC).", "Our DFT code, r²SCAN single point with band energies (7 atoms, 108 k-points, bands at 4 k-points): 7 s on 4 vCPUs (AMD EPYC).", "Our DFT code, r²SCAN DFPT Γ-point phonons, permittivity and Born charges with their ground state (7 atoms, 96 k-points, further k-points of its own for the field's response): 15 s on 16 vCPUs (AMD EPYC).", "pydefect, finite-size charge corrections, 25 runs: 2 to 4 s each on 4 vCPUs, summing to 60 s.", "Its runs, timed or not, include those on the perfect crystal, and the semilocal search for the defect's structures."]}}